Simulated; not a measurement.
{"formula": "Tm3Ir3Ga8", "space_group": "Immm", "property": "electric field gradients and quadrupole couplings", "method": {"name": "r²SCAN", "program": "our DFT code", "known_error": "These runs use's own PAW data, which differ from the ground state's."}, "notes": ["The gradients are for atoms at rest. Vzz is the tensor's principal value of largest size. A coupling is the size of eQVzz/h, for the isotope's tabulated quadrupole moment Q (Stone, IAEA, INDC(NDS)-0833, 2021). A site's number counts its element's sites in the structure's order.", "Spin–orbit coupling is left out, which can move the gradients at and beside Ir. In our tests it moved some heavy elements' by next to nothing, and Bi's in Bi₂Se₃ by over half.", "In our tests on five metals of lanthanides with 4f in the core, each relaxed in both codes, our DFT code's and VASP's gradients at atoms other than the lanthanide and Pt differed by up to a quarter, and small ones and their asymmetries by more.", "Any hyperfine field from the 4f moments of Tm is left out.", "The remaining notes are on the crystal's structure and ground state.", "Tm is calculated as trivalent, with its 4f electrons held in the core, so their moment and levels are left out. Its PAW file is pslibrary's, regenerated with an added f projector that was set by agreement with VASP.", "The ground state's values with spin–orbit coupling are our DFT code's without it, plus the changes that VASP finds in r²SCAN, since our DFT code can't add it with our PAW files that hold 4f electrons in the core."], "caution": "Some of these results are doubtful; see the notes after them.", "structure": {"cell": {"a": 4.137, "b": 9.707, "c": 12.225}, "sites": [["Tm", "2a", 0, 0, 0], ["Tm", "4i", 0, 0, 0.3331], ["Ir", "2d", 0.5, 0, 0.5], ["Ir", "4h", 0, 0.223, 0.5], ["Ga", "8l", 0, 0.2843, 0.1239], ["Ga", "8l", 0, 0.3712, 0.3289]], "relaxed_in": "r²SCAN", "starting_structure": "a calculated one from the Materials Project"}, "values": {"sites": {"Tm1": {"Vzz_1e21_V_per_m2": null}, "Tm2": {"Vzz_1e21_V_per_m2": null}, "Ir1": {"Vzz_1e21_V_per_m2": -7.62, "asymmetry": 0.26, "Vzz_axis": "along b", "isotope": "191Ir", "quadrupole_coupling_size_MHz": 150, "highest_NQR_line_MHz": 76.0}, "Ir2": {"Vzz_1e21_V_per_m2": -6.58, "asymmetry": 0.24, "Vzz_axis": "along c", "isotope": "191Ir", "quadrupole_coupling_size_MHz": 130, "highest_NQR_line_MHz": 65.5}, "Ga1": {"Vzz_1e21_V_per_m2": -3.11, "asymmetry": 0.46, "isotope": "69Ga", "quadrupole_coupling_size_MHz": 12.9, "highest_NQR_line_MHz": 6.66}, "Ga2": {"Vzz_1e21_V_per_m2": -7.01, "asymmetry": 0.1, "isotope": "69Ga", "quadrupole_coupling_size_MHz": 29.0, "highest_NQR_line_MHz": 14.5}}}, "ground_state": {"method": "r²SCAN", "program": "our DFT code", "energy_above_hull_meV_per_atom": 64, "magnetic_order_without_4f_moments": "none"}, "notes_on_the_results": {"notes": ["In 10²¹ V/m², Vzz comes out as −6.8 (asymmetry 0.21) at Tm1 and −10.2 (asymmetry 0.90) at Tm2. That isn't given as a value, since the 4f electrons are frozen as a round shell, which leaves out their own gradient.", "By Löwdin's projections in our DFT code, Ir1's d orbitals hold 8.04 electrons, and dxy + dx²−y² − (dxz + dyz)/2 − dz² is +0.09, with z along the axis of Vzz; Ir2's d orbitals hold 8.08 electrons, and dxy + dx²−y² − (dxz + dyz)/2 − dz² is −0.02, with z along the axis of Vzz. These counts move charge from anions to cations, so they compare only between sites with like neighbours, and to about 0.03 electron. A positive imbalance makes Vzz more positive, but uneven p orbitals, which aren't counted, often outweigh it.", "The gradient at Ir1 and Ir2 is less sure than the known error says.", "At Ga1 and Ga2, a coarser mesh of k-points may change the gradient by up to a quarter, or by 0.04 × 10²¹ V/m² where it is small.", "Where the asymmetry is near 1, Vzz's sign and axis say little."]}, "run_times": {"this_property": ["Our DFT code, r²SCAN single point with electric field gradients (14 atoms, 768 k-points): 2.2 min on 4 vCPUs (Intel Xeon).", "Our DFT code, r²SCAN single point with electric field gradients on a coarser k-mesh as a check (14 atoms, 375 k-points): 63 s on 4 vCPUs (Intel Xeon).", "Our DFT code, r²SCAN single point (14 atoms, 375 k-points): 22 s on 16 vCPUs (AMD EPYC).", "Together these used 19 vCPU-minutes."]}}